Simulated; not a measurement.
{"formula": "Mn2RhAuN", "space_group": "P4/mmm", "property": "magnetocrystalline anisotropy and orbital moments", "method": {"name": "r²SCAN with spin–orbit coupling, in the projected form, by second variation, summed by tetrahedra, without the spins' canting", "program": "dft", "known_error": "On 20 ferromagnetic metals in our tests, given their measured structures and orders, it had the measured easy direction for 16 and the anisotropy constant within a factor of two for 10, but another order can reverse its sign. r²SCAN has no unique form for spins that can tilt. On 60 random magnets with small cells, in the DFT code but with smearing, older PAW data and coarser k-meshes, the spin–orbit part in its multicollinear form, which we trust less, differed from the projected form's by a median of 21%, and had the other sign for 6."}, "notes": ["In the calculated order, spins are opposed in all of the Mn–Mn pairs at 2.82 Å and in none at 3.99 Å. The real crystal's pattern can be another.", "With so heavy an element, second variation can be a third off a self-consistent result.", "The anisotropy is for 0 K, and includes the dipolar energy. We haven't tested the orbital moments against measurements.", "The remaining notes are on the crystal's structure and ground state.", "r²SCAN can give a metal moments that are too large, or that the real one lacks, and can choose the wrong order.", "r²SCAN's large moments on Mn made several metals' volumes over 5% too large in our tests."], "values": {"anisotropy_constant_MJ_per_m3": -0.26, "anisotropy_energy_meV_per_magnetic_atom": -0.052, "easy_plane_at_right_angles_to": "c", "direction_is_clear_of_the_k_point_error": true, "orbital_moments_μB": {"spins along c": {"Mn": 0.007}, "spins along a": {"Mn": 0.003}}}, "structure": {"cell": {"a": 3.987, "c": 4.107}, "sites": [["Mn", "2e", 0, 0.5, 0.5], ["Rh", "1a", 0, 0, 0], ["Au", "1c", 0.5, 0.5, 0], ["N", "1b", 0, 0, 0.5]], "relaxed_in": "r²SCAN", "starting_structure": "a calculated one from the Alexandria database"}, "ground_state": {"method": "r²SCAN", "program": "dft", "energy_above_hull_meV_per_atom": 1, "magnetic_order": "antiferromagnetic"}, "notes_on_the_results": {"notes": ["Spin–orbit coupling is added to the collinear state by second variation. In r²SCAN the spin moments within atomic spheres are Mn ±3.34 μB.", "The spins lie in the plane at right angles to c. Along c they cost 0.052 meV per magnetic atom more, so K = −0.256 MJ/m³, to within about 0.060 from the k-points and how they are summed.", "In meV per magnetic atom, the energy along a less that along c is made of −0.098 from spin–orbit coupling in second variation with smearing, −0.011 from removing the smearing and +0.057 from the dipolar fields between the atoms (without a sample's shape). Half the change in each element's spin–orbit energy is Mn −0.102, Rh −0.162, Au +0.133, N −0.002. That splits what two elements cause together equally between them, and would add up to the first part if second order were exact.", "Orbital moments are means over a site's atoms, projected on orthogonalised (Löwdin) atomic orbitals, in second variation, and positive where parallel to the atom's spin.", "The dipolar part is summed over the spin density of the run without spin–orbit coupling. It leaves out each atom's field on itself, taking an atom to be all the points that lie nearest to it. With touching spheres as the atoms, it would be +0.068 meV per magnetic atom, in place of +0.057.", "In its projected form, r²SCAN sees the spin density only along the direction that is being tested, so a tilt of the spins away from that direction has no exchange field. Symmetry lets the spins cant when they lie along some of these directions. The projected form leaves out the energy of that canting, which can exceed the whole anisotropy, and reverse its sign.", "The finest k-mesh has 11,664 points. The directions' energies are summed on it by tetrahedra, which have no smearing but converge more slowly with the k-mesh. The density, the spin and orbital moments and the elements' shares have a Gaussian smearing of 0.1 eV. The PAW data and the cutoff, of 561 eV, are the defaults of the DFT code."]}, "run_times": {"this_property": ["r²SCAN single point (10 atoms, 432 k-points, spin-polarised): 29 s on 4 vCPUs (Intel Xeon).", "NumPy and SciPy, dipolar sum over the spin density: 5 s on 4 vCPUs (Intel Xeon).", "r²SCAN single point with force-theorem magnetic anisotropy, continued from the converged state, 2 runs (10 atoms, 432 k-points, spin-polarised): 4.7 min (3,456-point k-mesh for the non-self-consistent bands) and 15 min (11,664-point k-mesh for the non-self-consistent bands) on 4 vCPUs (Intel Xeon).", "Together these used 82 vCPU-minutes."]}}